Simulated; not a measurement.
{"formula": "KAcPo2", "space_group": "R-3m", "property": "electric field gradients and quadrupole couplings", "method": {"name": "r²SCAN+rVV10", "program": "dft", "known_error": "In our tests on 74 crystals, 83 quadrupole couplings of various elements lay typically 10% from the measured ones, and within 25% four times in five, though small ones can be far off."}, "notes": ["The gradients are for atoms at rest. Vzz is the tensor's principal value of largest size. A coupling is the size of eQVzz/h, for the isotope's tabulated quadrupole moment Q (Stone, IAEA, INDC(NDS)-0833, 2021).", "Spin–orbit coupling is left out, which can move the gradients at and beside Po. In our tests it moved some heavy elements' by next to nothing, and Bi's in Bi₂Se₃ by over half.", "We haven't compared a gradient at Ac and Po with measurement, so the known error doesn't cover it.", "The remaining notes are on the crystal's structure and ground state.", "Nearly all the compounds of Po from which the hull is built are copies of like elements' compounds, so a missing competing phase is likelier than usual.", "Without spin–orbit coupling, the gap in r²SCAN+rVV10 of a compound of Pb, Bi or Po can be far wider than the real one, as it is in PbTe and Bi₂Te₃.", "With spin–orbit coupling a gap in r²SCAN+rVV10 is usually too narrow, so it needn't be nearer the real one than the gap without."], "structure": {"cell": {"a": 4.904, "c": 24.85}, "sites": [["K", "3a", 0, 0, 0], ["Ac", "3b", 0, 0, 0.5], ["Po", "6c", 0, 0, 0.2436]], "relaxed_in": "r²SCAN+rVV10", "starting_structure": "a guess, made by putting other elements into another crystal's structure, with its cell estimated from like compounds, by learned potentials and a fit to DFT's volumes"}, "values": {"sites": {"K": {"Vzz_1e21_V_per_m2": -0.35, "asymmetry": 0.0, "Vzz_axis": "along c", "isotope": "39K", "quadrupole_coupling_size_MHz": 0.517, "highest_NQR_line_MHz": 0.258}, "Ac": {"Vzz_1e21_V_per_m2": 2.9, "asymmetry": 0.0}, "Po": {"Vzz_1e21_V_per_m2": 0.74, "asymmetry": 0.0}}}, "ground_state": {"method": "r²SCAN+rVV10", "program": "dft", "energy_above_hull_meV_per_atom": 0, "magnetic_order": "none"}, "run_times": {"this_property": ["r²SCAN+rVV10 single point with electric field gradients (4 atoms, 256 k-points): 17 s on 4 vCPUs (Intel Xeon)."]}}